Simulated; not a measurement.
{"formula": "BaFeRuO6", "space_group": "P312", "property": "Bader charges", "method": {"name": "r²SCAN+U (U = 2.5 eV on Fe), with Bader's analysis of the density", "program": "our DFT code", "known_error": "In our tests on over 100 crystals, our DFT code's and VASP's mean charges of an element differed by 0.01 e in the median, and by about 0.3 e at most, in perchlorates, where our DFT code's match a calculation with all the electrons."}, "notes": ["A Bader charge is not an oxidation state: in a salt it's usually smaller, and in an alloy it also counts how the atoms share the space.", "Our own script averages the atoms' charges, and gives any maximum of the density on a bond between two like atoms of a non-metal or metalloid to those atoms.", "Electrons between the atoms, as in an electride, count as an atom's unless the density has a maximum there.", "The remaining notes are on the crystal's structure and ground state.", "r²SCAN+U can choose the wrong magnetic order, or give one to a crystal that really has none."], "caution": "The crystal's structure or ground state is in some doubt; see the notes after the results.", "structure": {"cell": {"a": 5.241, "c": 5.524}, "sites": [["Ba", "1a", 0, 0, 0], ["Fe", "1d", "1/3", "2/3", 0.5], ["Ru", "1f", "2/3", "1/3", 0.5], ["O", "6l", 0.4208, 0.0145, 0.7011]], "relaxed_in": "r²SCAN+U (U = 2.5 eV on Fe)", "starting_structure": "a calculated one from the Alexandria database"}, "values": {"mean_charges_e": {"Ba": 1.72, "Fe": 1.93, "Ru": 2.34, "O": -1.0}, "mean_basin_volumes_Å3": {"Ba": 25.5, "Fe": 7.5, "Ru": 9.2, "O": 14.9}}, "ground_state": {"method": "r²SCAN+U", "program": "our DFT code", "energy_above_hull_meV_per_atom": 96, "magnetic_order": "antiferromagnetic", "kind_of_order_is_decided_in_this_method": false}, "notes_on_the_results": {"notes": ["The remaining notes are on the crystal's structure and ground state.", "Another structure of this formula, one from Alexandria in space group P312 too, with much the same sites but 3% smaller in volume, lies 23 meV per atom below the crystal.", "The magnetic order is undecided, since the lowest states are too close to rank with confidence.", "The Ru ions lie on a symmetry axis and, by a rough count from the net moment, may have their d level partly filled, and no run started from a Jahn–Teller distortion that alternates from ion to ion. So r²SCAN+U could have missed a gap that needs such a distortion, or an order of the orbitals or charges.", "The crystal comes out as a metal with its U, which suits insulators: a U favours moments, and an order of charges or orbitals that would open a gap can be missed.", "The ground state leaves out spin–orbit coupling, which is strong on Ru, and can change or remove the moments, and with them the order and any gap."]}, "run_times": {"this_property": ["Our DFT code, r²SCAN+U single point with Bader charges (18 atoms, 500 k-points, spin-polarised): 61 s on 16 vCPUs (AMD EPYC)."]}}